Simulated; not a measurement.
{"material": "amorphous Al₈₉La₁₁ oxynitride with 43% N", "nominal_atomic_percent": {"Al": 39.83, "La": 4.92, "N": 23.76, "O": 31.49}, "how_its_cells_were_made": "The learned potential PET-MAD-S 1.6 cooled 6 melts of about 102 atoms (starting temperature 3200 to 3900 K) at 71 to 85 K/ps, with its pressure corrected to DFT's, to 45% of their starting temperature, and then to 300 K in a few ps. VASP, in r²SCAN+rVV10 without spin, then relaxed each glass's atoms and volume at 0 K. Springs kept the hot anions from pairing. So fast a quench leaves more disorder than a real glass has, and the composition may really crystallise or unmix.", "cell": "Number 5 of 6. One cell's values scatter about the glass's.", "atoms_in_the_cell": {"Al": 42, "La": 5, "N": 25, "O": 33}, "structure": {"method": "A learned potential's quench, last relaxed in r²SCAN+rVV10 by our DFT code.", "cubic_cell_side_angstrom": 10.756, "positions_angstrom": {"Al": [[9.03, 9.15, 3.8], [7.75, 6.66, 3.8], [3.49, 4.87, 8.67], [9.91, 9.77, 10.08], [0.9, 2.62, 3.21], [5.42, 4.48, 5.9], [1.06, 3.72, 10.14], [8.1, 8.21, 0.87], [9.47, 2.38, 0.11], [0.98, 6.31, 8.25], [3.26, 6.28, 6.1], [1.25, 1.05, 5.99], [8.71, 7.13, 8.93], [1.07, 4.11, 6.99], [7.54, 2.06, 6.04], [7.32, 0.55, 0.13], [1.17, 0.91, 9.29], [8.74, 1.56, 2.83], [10.01, 3.13, 5.04], [3.18, 10.47, 3.49], [4.28, 2.47, 3.84], [0.47, 0.17, 1.59], [2.55, 10.01, 0.25], [8.65, 5.47, 6.12], [4.95, 5.46, 3.23], [0.38, 7.97, 1.72], [9.73, 5.76, 0.17], [6.06, 2.97, 1.4], [9.84, 5.26, 2.94], [7.28, 4.01, 3.77], [4.39, 1.54, 9.57], [0.6, 6.06, 4.71], [3.78, 2.41, 7.09], [5.86, 0.18, 7.65], [9.53, 2.78, 8.17], [3.0, 2.0, 1.09], [3.88, 4.93, 0.7], [0.9, 9.07, 4.34], [2.85, 7.52, 2.56], [6.95, 5.7, 1.25], [5.7, 9.41, 9.84], [2.93, 7.6, 10.23]], "La": [[6.66, 4.55, 8.91], [6.04, 7.5, 6.5], [6.15, 9.65, 3.02], [2.97, 9.47, 7.63], [8.72, 9.98, 6.85]], "N": [[10.43, 1.79, 1.87], [3.92, 9.14, 10.03], [2.07, 8.13, 0.99], [0.75, 10.37, 10.56], [9.94, 4.0, 6.73], [7.99, 6.57, 10.68], [5.54, 3.63, 3.13], [4.53, 5.45, 7.29], [0.33, 4.28, 3.83], [6.84, 9.52, 0.57], [6.28, 9.21, 8.09], [9.48, 6.27, 4.6], [4.19, 0.8, 7.7], [1.4, 7.44, 3.7], [7.9, 6.3, 7.59], [0.28, 1.67, 4.68], [5.7, 4.57, 0.5], [0.1, 2.34, 9.38], [8.12, 4.99, 2.45], [1.67, 4.66, 8.69], [8.29, 2.62, 4.4], [6.95, 5.35, 5.06], [2.76, 1.08, 10.22], [1.44, 5.89, 6.37], [7.63, 1.96, 1.31]], "O": [[6.73, 0.5, 6.17], [8.38, 3.19, 9.47], [3.72, 7.97, 6.16], [9.78, 8.58, 0.59], [10.48, 6.34, 1.65], [3.88, 8.89, 3.11], [10.32, 4.13, 0.34], [10.28, 6.33, 9.3], [4.22, 5.6, 4.77], [9.28, 8.81, 8.75], [8.94, 0.49, 10.21], [7.48, 8.48, 4.8], [4.25, 3.21, 8.75], [3.62, 5.92, 2.15], [2.09, 10.33, 4.93], [6.59, 3.33, 6.82], [6.14, 6.69, 2.64], [8.31, 10.68, 3.35], [2.72, 2.52, 2.88], [2.03, 2.59, 6.72], [1.93, 7.65, 8.76], [6.06, 0.73, 9.55], [2.54, 3.71, 0.5], [4.58, 0.72, 3.71], [8.34, 8.0, 2.61], [3.67, 5.98, 10.07], [1.03, 0.2, 7.56], [2.33, 0.16, 1.94], [8.86, 1.52, 7.13], [0.06, 9.54, 2.74], [10.15, 9.19, 5.2], [4.36, 3.0, 5.53], [4.75, 1.95, 0.77]]}}, "density": {"method": "The volume that VASP's r²SCAN+rVV10 gave after the learned potential's quench.", "known_error": "It was 4% from the measured density (root mean square) in 45 oxide glasses and dense films.", "g_per_cm3": 3.61}, "thermal_conductivity": {"method": "Calculated by the harmonic theory of Allen and Feldman, in r²SCAN+rVV10 without spin, by our plane-wave PAW DFT code. That relaxed the cell's atoms again at its volume, to 0.003 eV/Å, and found its force constants by perturbation theory, at 500 eV and Γ. They were interpolated to 4×4×4 wavevectors, with the long-ranged forces of the Born charges. A mode's diffusivity sums its couplings to the others by the heat flux, and we gave that sum's delta function a Gaussian's standard deviation of 1.4 meV, which is four spacings of the lower half of the modes. The modes have Bose–Einstein statistics, and the structure is frozen at every temperature. Anharmonicity, the long free paths of sound waves, any electrons' heat and a film's interfaces are left out.", "known_error": "It usually reads low, and it failed its check on films. For about 55 bulk oxide glasses at room temperature, it gave a median 0.8 of the measured value, and 0.65 to 1.1 for eight in ten. About a quarter of those were measured as diffusivities, which we multiplied by our own heat capacities. For 19 oxide and nitride films the median was 0.8 too, but that range was 0.5 to 1.6, and it predicted the changes between one laboratory's films no better than assuming none. In–Zn and In–Ga–Zn oxides read 0.45 to 0.75, and no oxide of Hf or Zr could be checked. Other temperatures are nearly unchecked, and the cold values can be much lower still, as Si₃N₄'s was at 100 K.", "at_300_k_w_per_m_k": 1.15, "along_x_y_and_z_at_300_k_w_per_m_k": [1.15, 1.15, 1.15], "by_temperature_w_per_m_k": {"100 K": 0.42, "150 K": 0.682, "200 K": 0.887, "250 K": 1.04, "300 K": 1.15, "400 K": 1.29, "500 K": 1.38, "600 K": 1.43}}, "dielectric_response": {"method": "Perturbation theory in r²SCAN+rVV10 by our DFT code, on a shifted 2×2×2 mesh, with the ions' part from the harmonic modes at Γ. One soft mode can dominate that part in a cell.", "known_error": "These weren't themselves checked against measurements. In 356 oxide cells both constants were a median 2% above those of a method in VASP, whose static constant erred by about 25% against measured oxides. That one was 1.6 to 1.8 times too high for five of nine films with much La or Zr, and only 0.4 to 0.6 of the four highest measured constants, those of Nb₂O₅, SrTa₂O₆, LaLuO₃ and a bismuth borate.", "electronic_dielectric_constant": 3.71, "static_dielectric_constant": 10.8, "mean_born_charges_e": {"Al": 2.65, "La": 3.91, "N": -2.41, "O": -2.13}}, "run_times": ["r²SCAN+rVV10 relaxation, perturbation theory with a field and Allen–Feldman sums in our DFT code (105 atoms): 506 s on 16 vCPUs (AMD EPYC)."]}